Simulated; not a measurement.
{"formula": "SrAu2Sn2", "space_group": "P4/nmm", "property": "phonon spectrum", "method": {"name": "harmonic phonons by finite displacements in r²SCAN", "program": "Our DFT code for the forces and phonopy 4.13 for the interpolation, with our own scripts for the force constants and sums", "known_error": "In our tests of r²SCAN, 11 of 136 crystals with a measured structure had an imaginary mode, and in 7 crystals whose lowest mode was at 20i to 73i cm⁻¹, VASP's lay within 9 cm⁻¹ of it."}, "notes": ["The force constants are from frozen waves at 8 distinct wavevectors, on a superlattice that is at least 13 Å across. The softest waves were calculated again with more k-points.", "The electrons are smeared by 0.15 eV, which weakens any anomaly that comes from the Fermi surface.", "The zone's boundary is listed only where a wave doubles the cell.", "In a metal an imaginary mode can depend on the functional: in our test on a compound without moments, one of about 70i cm⁻¹ in r²SCAN was a real 75 in PBEsol.", "The k-points can move a metal's low modes far: in our tests a denser mesh raised one by half in one metal, and made a large imaginary one real in another.", "The dispersion's lines are in the reciprocal axes of the conventional cell, and run from Γ up to the wave that doubles the primitive cell. A point with * is interpolated, which is least sure for the lowest branches, and can make a real mode imaginary.", "A negative frequency is an imaginary one.", "The values leave out spin–orbit coupling."], "caution": "Some of these results are doubtful; see the notes after them.", "values": {"has_imaginary_modes": true, "most_imaginary_frequency_cm-1": -23, "most_imaginary_at": "Z", "highest_frequency_cm-1": 171, "optical_frequencies_at_gamma_cm-1": [-20, -20, 28, 28, 32, 32, 61, 78, 82, 82, 84, 86, 86, 86, 87, 92, 113, 113, 127, 136, 136, 142, 142, 151, 151, 166, 169], "frequencies_at_zone_boundary_cm-1": {"Z": [-23, -23, 21, 21, 25, 25, 28, 28, 42, 53, 60, 80, 84, 84, 84, 84, 87, 88, 93, 113, 113, 128, 135, 135, 144, 144, 149, 149, 164, 169], "M": [26, 26, 32, 32, 40, 40, 67, 67, 72, 72, 82, 82, 82, 82, 84, 84, 86, 86, 91, 91, 122, 122, 133, 133, 139, 139, 145, 145, 171, 171], "A": [28, 28, 34, 34, 36, 36, 67, 67, 72, 72, 76, 76, 80, 80, 84, 84, 91, 91, 91, 91, 120, 120, 135, 135, 138, 138, 146, 146, 171, 171], "X": [30, 30, 32, 32, 37, 37, 50, 50, 59, 59, 78, 78, 80, 80, 87, 87, 94, 94, 116, 116, 132, 132, 132, 132, 140, 140, 141, 141, 170, 170], "R": [30, 30, 31, 31, 37, 37, 56, 56, 58, 58, 74, 74, 83, 83, 87, 87, 95, 95, 117, 117, 132, 132, 132, 132, 139, 139, 141, 141, 170, 170]}, "dispersion_cm-1": {"(ζ, 0, 0)": {"ζ = 0": [-20, -20, 0, 0, 0, 28, 28, 32, 32, 61, 78, 82, 82, 84, 85, 85, 86, 87, 92, 113, 113, 127, 136, 136, 142, 142, 151, 151, 166, 169], "ζ = 1/4*": [7, 18, 23, 34, 35, 37, 42, 45, 45, 63, 75, 77, 81, 83, 85, 87, 88, 88, 100, 120, 125, 127, 132, 137, 140, 142, 144, 147, 168, 169], "ζ = 1/2": [30, 30, 32, 32, 37, 37, 50, 50, 59, 59, 78, 78, 80, 80, 87, 87, 94, 94, 116, 116, 132, 132, 132, 132, 140, 140, 141, 141, 170, 170]}, "(ζ, ζ, 0)": {"ζ = 0": [-20, -20, 0, 0, 0, 28, 28, 32, 32, 61, 78, 82, 82, 84, 85, 85, 86, 87, 92, 113, 113, 127, 136, 136, 142, 142, 151, 151, 166, 169], "ζ = 1/4": [10, 27, 34, 37, 39, 42, 47, 51, 59, 64, 75, 80, 81, 81, 83, 87, 90, 92, 93, 119, 128, 128, 131, 136, 136, 138, 142, 145, 170, 170], "ζ = 1/2": [26, 26, 32, 32, 40, 40, 67, 67, 72, 72, 82, 82, 82, 82, 84, 84, 86, 86, 91, 91, 122, 122, 133, 133, 139, 139, 145, 145, 171, 171]}, "(0, 0, ζ)": {"ζ = 0": [-20, -20, 0, 0, 0, 28, 28, 32, 32, 61, 78, 82, 82, 84, 85, 85, 86, 87, 92, 113, 113, 127, 136, 136, 142, 142, 151, 151, 166, 169], "ζ = 1/4*": [-22, -22, 13, 13, 24, 28, 28, 30, 30, 60, 67, 82, 83, 83, 85, 85, 87, 90, 91, 113, 113, 127, 136, 136, 143, 143, 150, 150, 165, 169], "ζ = 1/2": [-23, -23, 21, 21, 25, 25, 28, 28, 42, 53, 60, 80, 84, 84, 84, 84, 87, 88, 93, 113, 113, 128, 135, 135, 144, 144, 149, 149, 164, 169]}}, "density_of_states": {"bin_width_cm-1": 10, "percent_of_modes": [0, 2, 6, 11, 3, 5, 5, 6, 17, 6, 1, 3, 7, 12, 8, 0, 3, 3], "percent_imaginary": 0.8}, "mean_frequency_cm-1": null, "zero_point_energy_meV_per_atom": null, "vibrational_entropy_J_per_K_mol_atoms": null, "isochoric_heat_capacity_J_per_K_mol_atoms": null}, "structure": {"origin_choice": 2, "cell": {"a": 4.723, "c": 11.295}, "sites": [["Sr", "2c", 0.25, 0.25, 0.2379], ["Au", "2a", 0.75, 0.25, 0], ["Au", "2c", 0.25, 0.25, 0.6355], ["Sn", "2b", 0.75, 0.25, 0.5], ["Sn", "2c", 0.25, 0.25, 0.8729]], "relaxed_in": "r²SCAN", "starting_structure": "a calculated one from the Materials Project"}, "ground_state": {"method": "r²SCAN", "program": "our DFT code", "energy_above_hull_meV_per_atom": 0, "magnetic_order": "none"}, "notes_on_the_results": {"notes": ["There are imaginary modes at 2 of the 8 wavevectors that were calculated. The lowest calculated mode is 23i cm⁻¹ at Z. It has 61% of its kinetic energy on Au and 34% on Sn, and moves the atoms mostly perpendicular to c. So the crystal, as calculated, would probably distort at 0 K, unless zero-point motion prevents it. Heat can make such a structure stable, which harmonic phonons can't show.", "The sums over the modes don't count as values, since they need every mode to be real. With every imaginary mode, which is 0.8% of all, taken as a real one of the same size, the sums over the zone give a mean frequency of 90 cm⁻¹, a zero-point energy of 16.8 meV per atom, and at 298 K an entropy of 49.9 and a heat capacity of 24.5 J/(K·mol of atoms). The lowest gap in the spectrum runs from 151 to 164 cm⁻¹."]}, "run_times": {"this_property": ["Our DFT code, r²SCAN single point (10 atoms, 512 k-points): 37 s on 4 vCPUs (AMD EPYC).", "Our DFT code, r²SCAN single point, 56 runs: from 27 s (10 atoms, 512 k-points) to 3.6 min (10 atoms, 1,024 k-points) on 16 vCPUs, summing to 97 min.", "phonopy, phonon spectrum and thermal properties from given force constants (10 atoms): 2 s on 4 vCPUs (AMD EPYC).", "phonopy, phonon density of states from given force constants (10 atoms): 2 s on 4 vCPUs (AMD EPYC).", "phonopy, phonon dispersion from given force constants (10 atoms): 2 s on 4 vCPUs (AMD EPYC).", "Together these used 26 vCPU-hours."]}}